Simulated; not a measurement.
{"formula": "ScMgAu2Si2", "space_group": "P-6m2", "property": "surface energy and work function", "of": {"face": "(1 0 -1 1)", "terminations": ["half a plane of Au, with Si at 1.34 Å beneath it as cut", "half a plane of Au, with Sc at 0.16 Å beneath it as cut"]}, "method": {"name": "r²SCAN on a slab", "program": "dft", "known_error": "In our r²SCAN tests, work functions were 0.2 eV too low on average and up to 0.7 (37 faces of 16 crystals), and five elements' mean surface energies within 21% of measurement; compounds' are untested."}, "notes": ["The surface stress is rough: in our test on one face of a metal, it went from 0.8 to 1.9 N/m with the mesh and the thickness.", "The cut leaves half of one plane on each side, and a face that ends in a whole plane can have very different values.", "The cut breaks 10.7 Sc–Au (3.11 Å), 9.2 Mg–Si (3.19 Å), 7.7 Au–Si (2.49 Å), 7.7 Mg–Au (2.84 Å), 6.1 Sc–Si (2.78 Å), 3.1 Sc–Mg (3.45 Å) and 1.5 Au–Au (2.99 Å) bonds per nm², for the two new faces together.", "The slab's two sides differ, so its energy and stress are their means, and any pair of numbers is in the order of the terminations.", "The slab is bare and stoichiometric. A learned potential (PET-OMat) chose its cut and starting positions, from which r²SCAN relaxed it, with its middle held. A reconstruction may have been missed, and no other thickness was tried.", "The values leave out spin–orbit coupling."], "values": {"mean_surface_energy_J_per_m2": 1.31, "work_function_eV": [4.23, 3.49], "mean_tensile_surface_stress_averaged_over_directions_N_per_m": 0.2, "outer_atoms_move_out_from_slab_middle_A": [{"Au": -0.36}, {"Au": -0.4}]}, "structure": {"cell": {"a": 4.189, "c": 6.906}, "sites": [["Sc", "1a", 0, 0, 0], ["Mg", "1b", 0, 0, 0.5], ["Au", "2h", "1/3", "2/3", 0.2832], ["Si", "2i", "2/3", "1/3", 0.1978]], "relaxed_in": "r²SCAN", "starting_structure": "a calculated one, made by putting other elements into a structure from the Materials Project or the Crystallography Open Database and relaxing it with the learned potential PET-OMat", "slab": {"atoms": 60, "thickness_A": 16.1, "surface_cell": {"a": 8.08, "b": 8.38, "gamma": 105.0}}}, "ground_state": {"method": "r²SCAN", "program": "dft", "energy_above_hull_meV_per_atom": 0, "magnetic_order": "none"}, "notes_on_the_results": {"notes": ["Another cut of this face gives 1.31 J/m², as the mean of its two sides."]}, "run_times": {"this_property": ["The learned potential PET-OMat, first guess at the structure, which DFT may not use (6 atoms): 8 s on 4 vCPUs (Intel Xeon).", "The learned potential PET-OMat, screening and relaxations of candidate slabs, 3 runs (at most 112 atoms): from 60 s (1 face) to 2.5 min (12 faces) on 16 vCPUs, summing to 4.5 min.", "r²SCAN relaxation in a fixed cell, 6 runs (cell with vacuum): from 14 s (12 atoms, 81 k-points, 5 steps) to 2.8 min (60 atoms, 25 k-points, 7 steps) on 16 vCPUs, summing to 6.7 min.", "r²SCAN single point, 4 runs: from 12 s (6 atoms, 1,690 k-points) to 69 s (6 atoms, 1,911 k-points) on 4 vCPUs (AMD EPYC), summing to 2.4 min.", "r²SCAN single point, 7 runs: from 19 s (12 atoms, 1,040 k-points) to 4.5 min (60 atoms, 49 k-points, cell with vacuum) on 16 vCPUs, summing to 10 min.", "Together these used 5.9 vCPU-hours.", "These runs were for 6 cuts of its faces together."]}}